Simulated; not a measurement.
{"material": "amorphous SiO₂/largely crystalline HfO₂ with an oxide layer of 50% Al and 50% Bi", "family": "dipole layers between amorphous silica and largely crystalline hafnia", "design": {"dopant": "Bi", "codopant": "Al", "share": 50}, "added_cations_1e14_per_cm2": {"Al": 3.63, "Bi": 3.63}, "method": "Learned potentials made this structure. NEP89 quenched the two films, and PET-MAD relaxed them, and then, with every mass set to 25 u, melted the middle of the stack at 5000 K, held it at 3200 K for 4.5 ps, cooled it to 1400 K in 9 ps and then to 100 K, and relaxed it. r²SCAN at 500 eV (PAW, Γ point, dipole correction) then relaxed it for up to 12 steps, towards 0.12 eV/Å. Atoms tagged 0 stayed where the potentials put them, and those tagged 2 moved as one body. The undoped stacks' and crystalline oxides' values were calculated beforehand in the DFT code, with the same PAW files. A threshold shift is the vacuum step of a blank, which is the same stack with a layer of HfO₂, less this stack's.", "check_against_measurements": "This method missed its check: for six elements, differences between mean shifts were 0.32 V off, where 0.25 was allowed and predicting no change gives 0.44. That supports a large change's direction, and not its size. The other quantities are unchecked. Measured with Al alone, in other stacks: +40 mV for each 10¹⁴/cm² (Suarez-Segovia et al., IEEE Electron Device Letters), and +0.12 V for 0.56 nm of its oxide (Zheng et al., IEEE Transactions on Electron Devices, 2022). No measured shift was compared for Bi.", "limits": "There is no silicon channel, gate metal or fixed charge, and the layer was put at the interface by hand. The potentials have no explicit long-range electrostatics. PET-MAD's energies favour large dipoles more than r²SCAN's do, so it probably exaggerates differences between layers. The slab's free faces can set its gap. The melt's height is fixed by an assumed volume for each oxide, which the added thickness mostly repeats.", "note": "This is one small glass. Its step scatters from glass to glass by 0.6 to 1.2 V, depending on the layer, so only the mean of many is a prediction. A state's shares are as the DFT code divides it among the atoms, and another division would give other shares.", "zero_of_the_shifts": "The blank only adds HfO₂ to HfO₂, which should shift nothing, yet its vacuum step lies 0.26 ± 0.05 V from that of the stack with no layer, for an unknown cause. So the zero of these shifts is unsure by about that much, and those from the blank were mostly more negative than the measured ones.", "threshold_shift_of_all_cells_V": {"mean": -0.333, "standard_error": 0.073, "cells": 126, "mean_from_the_stack_with_no_layer": -0.07}, "r2SCAN": {"vacuum_step_hafnia_less_silica_eV": -1.067, "slab_gap_eV": 3.613, "highest_filled_state_shares": {"Si": 0.0, "O": 0.95, "Hf": 0.04, "Al": 0.0, "Bi": 0.0}, "lowest_empty_state_shares": {"Si": 0.01, "O": 0.42, "Hf": 0.05, "Al": 0.01, "Bi": 0.51}, "threshold_shift_V": -0.2, "largest_force_left_eV_per_angstrom": 0.115, "dopants": {"Al": {"effective_coordination_number": 4.37, "oxygen_bond_angstrom": 1.805, "share_of_its_oxygens_on_Si": 0.29, "share_of_its_oxygens_on_Hf": 0.65}, "Bi": {"effective_coordination_number": 3.25, "oxygen_bond_angstrom": 2.162, "share_of_its_oxygens_on_Si": 0.46, "share_of_its_oxygens_on_Hf": 0.54}}, "Si_O_Si_bridges": 42, "oxygens_on_one_Si": 12, "O_O_bonds": 0}, "structure_from_the_learned_potentials": {"cell_angstrom": [10.5, 10.5, 29.0], "elements": "Si O Si O O O O O O Si O O Si O O O Si O O O Si O O O Si O O O O O Si O Si Si Si Si Si Si O O O O O Si Si O O O Si O O Si O Si Si O O Si O Si O O O O Si O O O O O Si O O O O Hf O O O O Hf O O Hf O Hf Hf O O O O O Hf O Hf O Hf O Hf Hf Hf O Hf O Hf O Hf O Hf O O Hf O O Hf O Hf O O O O O O Hf Hf Hf Hf O O O O Hf O O O O O O O O O Hf O O Al O Al O Al Bi Bi O Bi O O O Bi O O O Al O O O", "tags": "11010110011110111000000011111010111100011100100100101001100110111001000112222112122212121111211211121212221122211211221112111221122222221111221211111111111111111111", "positions_angstrom": [[6.749, 5.258, 14.064], [1.049, 0.318, 15.807], [9.562, 9.841, 6.462], [9.828, 6.106, 13.271], [8.583, 8.67, 5.854], [10.161, 3.71, 11.966], [1.944, 2.229, 11.919], [3.155, 3.699, 8.017], [9.185, 4.072, 5.757], [3.485, 5.184, 11.411], [3.145, 0.525, 9.964], [1.747, 10.236, 12.08], [6.499, 8.56, 9.501], [2.905, 9.26, 7.75], [4.949, 9.15, 9.291], [8.5, 1.555, 9.753], [3.344, 9.513, 9.27], [1.441, 1.63, 7.452], [7.373, 2.01, 5.936], [2.531, 6.176, 7.467], [7.741, 3.559, 6.388], [5.068, 5.57, 7.746], [2.299, 7.861, 5.526], [6.284, 1.317, 8.208], [2.782, 0.878, 11.525], [1.164, 3.128, 9.73], [10.247, 9.998, 10.252], [4.108, 4.771, 16.271], [7.521, 9.648, 10.153], [8.574, 0.166, 7.479], [9.821, 7.737, 13.236], [7.752, 3.458, 8.044], [5.403, 7.269, 12.083], [7.216, 2.353, 9.12], [5.252, 3.649, 16.005], [8.753, 0.162, 10.556], [7.122, 0.737, 6.952], [2.515, 6.272, 5.849], [0.587, 4.054, 7.472], [7.698, 8.47, 16.627], [6.283, 6.14, 12.819], [3.567, 5.53, 9.847], [2.121, 0.061, 5.548], [1.067, 1.28, 5.884], [9.583, 4.516, 13.304], [4.037, 5.784, 5.372], [10.129, 0.573, 5.549], [2.188, 8.669, 10.114], [3.575, 5.255, 8.301], [0.416, 9.106, 6.974], [6.323, 2.98, 10.277], [7.108, 8.424, 6.553], [7.965, 4.35, 13.407], [5.492, 5.781, 6.186], [1.964, 9.177, 6.423], [0.296, 8.06, 11.954], [5.111, 8.603, 12.907], [1.657, 3.068, 8.189], [7.347, 8.009, 8.112], [1.133, 3.511, 11.287], [6.176, 7.442, 10.646], [6.373, 9.893, 6.393], [3.907, 6.593, 12.07], [1.912, 4.861, 11.706], [0.949, 9.211, 11.047], [0.985, 2.749, 5.174], [1.237, 5.369, 5.301], [8.716, 0.539, 12.123], [6.233, 7.219, 5.92], [6.572, 4.59, 5.86], [0.334, 4.105, 5.872], [0.069, 8.24, 14.594], [9.489, 3.978, 18.153], [2.507, 8.146, 22.005], [0.744, 3.213, 23.82], [4.256, 7.033, 22.292], [6.002, 5.626, 21.806], [4.195, 6.84, 20.138], [0.713, 1.247, 20.11], [7.76, 0.406, 23.757], [5.957, 0.406, 19.7], [4.252, 3.217, 23.818], [0.751, 0.404, 23.763], [4.25, 1.782, 22.294], [10.24, 3.754, 14.57], [0.756, 7.03, 22.298], [9.531, 5.366, 19.686], [7.748, 3.216, 23.816], [0.711, 6.73, 20.146], [0.742, 4.104, 20.106], [2.009, 8.967, 19.306], [4.305, 4.389, 19.47], [9.499, 4.365, 23.393], [6.459, 0.342, 13.751], [7.696, 2.807, 18.274], [2.495, 0.369, 21.808], [9.341, 0.266, 19.681], [5.751, 4.004, 14.442], [10.115, 9.455, 16.133], [2.498, 4.365, 23.393], [2.736, 0.321, 19.578], [6.0, 2.897, 21.998], [3.852, 8.178, 18.483], [4.249, 5.656, 23.76], [0.746, 1.779, 22.291], [4.263, 8.465, 23.82], [5.875, 5.526, 19.692], [2.433, 6.686, 18.207], [6.001, 4.366, 23.387], [7.756, 8.465, 23.818], [6.007, 8.149, 21.997], [8.125, 7.984, 18.519], [4.528, 7.874, 16.423], [9.499, 5.625, 21.812], [2.524, 5.279, 19.648], [6.519, 3.814, 16.995], [9.509, 9.618, 23.389], [9.51, 8.147, 22.005], [1.35, 8.402, 16.764], [6.166, 6.987, 18.184], [7.874, 6.746, 20.16], [0.761, 8.462, 23.826], [2.163, 1.595, 18.068], [3.081, 1.009, 16.324], [0.577, 2.769, 18.608], [7.752, 1.781, 22.287], [6.009, 9.615, 23.388], [7.476, 4.283, 19.647], [2.016, 2.624, 15.368], [6.004, 0.373, 21.806], [7.747, 5.658, 23.765], [7.756, 7.032, 22.292], [4.253, 0.406, 23.762], [2.497, 2.893, 22.008], [9.505, 0.372, 21.802], [2.493, 5.621, 21.81], [3.658, 10.141, 17.676], [7.814, 1.608, 20.175], [4.629, 2.166, 15.972], [9.128, 0.226, 14.88], [0.75, 5.654, 23.77], [2.508, 9.615, 23.394], [9.905, 9.255, 18.316], [9.498, 2.9, 22.0], [0.89, 7.746, 18.542], [6.885, 6.19, 15.335], [8.058, 10.207, 13.529], [1.815, 4.204, 17.868], [4.897, 10.196, 13.521], [0.375, 1.653, 14.2], [5.894, 2.614, 12.296], [8.405, 8.489, 13.191], [2.058, 4.669, 15.885], [6.426, 1.282, 18.046], [4.319, 3.924, 11.919], [9.429, 1.49, 18.097], [2.773, 8.149, 15.164], [4.181, 0.9, 12.364], [3.602, 10.112, 14.786], [9.74, 6.764, 18.183], [6.266, 7.385, 16.404], [7.646, 9.565, 19.655], [4.283, 1.526, 20.183], [4.584, 9.457, 19.84]]}, "structure_after_r2SCAN": {"cell_angstrom": [10.5, 10.5, 29.0], "elements": "Si O Si O O O O O O Si O O Si O O O Si O O O Si O O O Si O O O O O Si O Si Si Si Si Si Si O O O O O Si Si O O O Si O O Si O Si Si O O Si O Si O O O O Si O O O O O Si O O O O Hf O O O O Hf O O Hf O Hf Hf O O O O O Hf O Hf O Hf O Hf Hf Hf O Hf O Hf O Hf O Hf O O Hf O O Hf O Hf O O O O O O Hf Hf Hf Hf O O O O Hf O O O O O O O O O Hf O O Al O Al O Al Bi Bi O Bi O O O Bi O O O Al O O O", "tags": "11010110011110111000000011111010111100011100100100101001100110111001000112222112122212121111211211121212221122211211221112111221122222221111221211111111111111111111", "positions_angstrom": [[7.049, 5.121, 14.015], [1.382, 0.185, 15.832], [9.562, 9.841, 6.462], [10.091, 5.976, 13.286], [8.583, 8.67, 5.854], [10.361, 3.544, 12.018], [2.158, 2.128, 11.884], [3.155, 3.699, 8.017], [9.185, 4.072, 5.757], [3.624, 5.083, 11.419], [3.257, 0.441, 9.946], [1.836, 10.144, 12.041], [6.557, 8.502, 9.515], [2.905, 9.26, 7.75], [5.001, 9.046, 9.281], [8.519, 1.492, 9.759], [3.411, 9.438, 9.253], [1.441, 1.63, 7.452], [7.373, 2.01, 5.936], [2.531, 6.176, 7.467], [7.741, 3.559, 6.388], [5.068, 5.57, 7.746], [2.299, 7.861, 5.526], [6.284, 1.317, 8.208], [2.93, 0.744, 11.517], [1.226, 3.079, 9.739], [10.32, 9.93, 10.199], [4.562, 4.555, 16.334], [7.567, 9.593, 10.178], [8.574, 0.166, 7.479], [10.076, 7.605, 13.228], [7.752, 3.458, 8.044], [5.607, 7.108, 12.076], [7.257, 2.325, 9.12], [5.673, 3.426, 15.979], [8.83, 0.092, 10.549], [7.122, 0.737, 6.952], [2.515, 6.272, 5.849], [0.587, 4.054, 7.472], [8.285, 8.296, 16.575], [6.515, 5.973, 12.77], [3.625, 5.472, 9.86], [2.121, 0.061, 5.548], [1.067, 1.28, 5.884], [9.853, 4.384, 13.35], [4.037, 5.784, 5.372], [10.129, 0.573, 5.549], [2.267, 8.584, 10.083], [3.575, 5.255, 8.301], [0.416, 9.106, 6.974], [6.393, 2.973, 10.285], [7.108, 8.424, 6.553], [8.244, 4.204, 13.386], [5.492, 5.781, 6.186], [1.964, 9.177, 6.423], [0.398, 7.941, 11.855], [5.355, 8.436, 12.916], [1.657, 3.068, 8.189], [7.347, 8.009, 8.112], [1.303, 3.397, 11.305], [6.294, 7.329, 10.613], [6.373, 9.893, 6.393], [4.1, 6.458, 12.108], [2.065, 4.749, 11.749], [1.022, 9.136, 10.995], [0.985, 2.749, 5.174], [1.237, 5.369, 5.301], [8.864, 0.42, 12.12], [6.233, 7.219, 5.92], [6.572, 4.59, 5.86], [0.334, 4.105, 5.872], [0.455, 8.119, 14.5], [10.027, 3.766, 18.109], [3.081, 7.91, 21.945], [1.318, 2.977, 23.76], [4.83, 6.796, 22.232], [6.576, 5.39, 21.746], [4.74, 6.639, 20.06], [1.268, 1.027, 20.059], [8.334, 0.17, 23.697], [6.533, 0.199, 19.64], [4.826, 2.981, 23.758], [1.324, 0.168, 23.703], [4.824, 1.546, 22.234], [10.533, 3.649, 14.62], [1.33, 6.794, 22.238], [10.084, 5.147, 19.626], [8.322, 2.979, 23.756], [1.28, 6.515, 20.068], [1.286, 3.888, 20.08], [2.563, 8.753, 19.246], [4.841, 4.188, 19.418], [10.072, 4.129, 23.333], [6.695, 0.17, 13.788], [8.235, 2.592, 18.18], [3.068, 0.133, 21.748], [9.897, 0.058, 19.628], [6.043, 3.876, 14.398], [10.48, 9.247, 16.095], [3.072, 4.128, 23.333], [3.292, 0.12, 19.521], [6.574, 2.661, 21.938], [4.383, 7.986, 18.401], [4.822, 5.42, 23.7], [1.32, 1.543, 22.231], [4.836, 8.229, 23.76], [6.406, 5.324, 19.628], [2.966, 6.502, 18.1], [6.575, 4.13, 23.327], [8.33, 8.229, 23.758], [6.58, 7.913, 21.937], [8.662, 7.766, 18.498], [5.046, 7.734, 16.349], [10.073, 5.389, 21.752], [3.064, 5.098, 19.582], [7.008, 3.548, 16.883], [10.083, 9.382, 23.329], [10.083, 7.911, 21.945], [1.758, 8.202, 16.681], [6.722, 6.816, 18.107], [8.424, 6.516, 20.103], [1.335, 8.226, 23.766], [2.729, 1.448, 18.058], [3.454, 0.815, 16.272], [1.113, 2.564, 18.579], [8.325, 1.545, 22.227], [6.583, 9.378, 23.328], [7.984, 4.07, 19.541], [2.374, 2.466, 15.365], [6.577, 0.136, 21.746], [8.321, 5.422, 23.705], [8.33, 6.796, 22.232], [4.826, 0.17, 23.702], [3.071, 2.657, 21.948], [10.078, 0.136, 21.742], [3.066, 5.385, 21.75], [4.097, 9.933, 17.577], [8.379, 1.412, 20.107], [5.02, 1.956, 15.888], [9.449, 0.058, 14.877], [1.324, 5.418, 23.71], [3.081, 9.379, 23.334], [10.439, 9.022, 18.311], [10.072, 2.664, 21.94], [1.416, 7.56, 18.467], [7.303, 6.054, 15.26], [8.311, 10.075, 13.563], [2.297, 4.047, 17.836], [5.146, 10.044, 13.48], [0.643, 1.526, 14.259], [6.026, 2.512, 12.283], [8.652, 8.348, 13.278], [2.534, 4.504, 15.857], [7.022, 1.024, 17.961], [4.457, 3.824, 11.932], [9.983, 1.267, 18.038], [3.215, 7.923, 15.131], [4.344, 0.712, 12.337], [3.862, 9.916, 14.727], [10.272, 6.547, 18.136], [6.792, 7.274, 16.345], [8.205, 9.35, 19.622], [4.855, 1.302, 20.116], [5.157, 9.261, 19.716]]}, "run_times": ["melt and quench of 2 cells with the learned potential PET-MAD, 64 runs (164 atoms): 3,528 to 5,524 s each on 4 vCPUs (AMD EPYC).", "r²SCAN relaxation, 128 runs (164 atoms): 132 to 892 s each on 16 vCPUs (AMD EPYC, Intel Xeon).", "HSE06 single point, 4 runs (164 atoms): 434 to 742 s each on 16 vCPUs (AMD EPYC, Intel Xeon)."]}